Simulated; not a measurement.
{"formula": "Rb2PbCl6", "space_group": "Fm-3m", "property": "large polarons", "method": {"name": "r²SCAN+rVV10, by Fröhlich's model and Feynman's solution of it, from the band masses, the Born charges and the vibrations at Γ, with the response to a field in r²SCAN", "program": "dft", "known_error": "In our tests on six simple semiconductors and halides, the electrons' coupling lay within 20% of the value that follows from measurements in five (listed by Devreese, arXiv:cond-mat/0004497) and was half of it in CuCl (whose measured phonon we took from memory), and holes, edges of d or f bands and compounds of Pb, Bi or Po weren't tested."}, "notes": ["Spin–orbit coupling is left out. Where an edge is made of the levels of Pb, other than s levels, it can change that carrier's mass severalfold, and the other values change with the mass.", "Masses are in electron masses, at the polar phonons' energy from each band edge, and α is the Fröhlich coupling. The model leaves out short-range forces, which can trap a carrier whatever its α.", "The remaining notes are on the crystal's structure and ground state.", "The gap of a halide in r²SCAN+rVV10 is typically 25 to 35% too narrow, by our tests."], "caution": "Some of these results are doubtful; see the notes after them.", "structure": {"cell": {"a": 10.131}, "sites": [["Rb", "8c", 0.25, 0.25, 0.25], ["Pb", "4a", 0, 0, 0], ["Cl", "24e", 0.2499, 0, 0]], "relaxed_in": "r²SCAN+rVV10", "starting_structure": "a measured one from the Crystallography Open Database"}, "values": {"electron_frohlich_coupling": 3.03, "electron_polaron_binding_meV": 53, "electron_polaron_mass_m_e": 0.74, "hole_frohlich_coupling": 6.92, "hole_polaron_binding_meV": null, "hole_polaron_mass_m_e": null, "mean_longitudinal_polar_phonon_meV": 17}, "ground_state": {"method": "r²SCAN+rVV10", "program": "dft", "energy_above_hull_meV_per_atom": 0, "magnetic_order": "none"}, "notes_on_the_results": {"notes": ["ε∞ is 3.17 and ε₀ is 6.64, and 1/ε∞ − 1/ε₀, as a mean over directions, is 0.165. The longitudinal polar modes that screen most lie between 9 and 36 meV. One mean stands for them only roughly.", "Electrons, at Γ: the conductivity mass is 0.39, and α uses ⟨√m⟩² = 0.39. Summed over the polar modes, α is 3.03, and with a mean phonon of 17 meV the length √(ħ/2mω) is 24.0 Å. The polaron is bound by 53.5 meV, and its mass is 0.74.", "Holes, at Γ: the conductivity mass is 1.8, and α uses ⟨√m⟩² = 2.0, over 3 bands. Summed over the polar modes, α is 6.92, and with a mean phonon of 17 meV the length √(ħ/2mω) is 10.5 Å. The polaron is bound by 135 meV, and its mass is 38. The bands' mixing, which is left out, would make the polaron heavier. By direction and band, the masses run from about 0.96 to 20 or more, so one mass stands for them only roughly. The polaron's binding and mass count as no value, since so strongly coupled a carrier may well trap itself and hop, which a large polaron's model doesn't describe.", "The lowest vibration at Γ, at 18 cm⁻¹, is too near zero to tell whether the crystal would distort.", "With so narrow a calculated gap, ε∞ and a light band's mass can be far off, and the polarons' values with them."]}, "run_times": {"this_property": ["r²SCAN+rVV10 finite-difference Γ-point phonons with their ground state (9 atoms, 5×5×5 k-mesh): 24 s on 16 vCPUs (Intel Xeon).", "r²SCAN DFPT permittivity and Born charges with their ground state (9 atoms, 5×5×5 k-mesh, further k-points of its own for the field's response): 11 s on 16 vCPUs (AMD EPYC).", "r²SCAN+rVV10 single point with band energies (9 atoms, 4×4×4 k-mesh, bands at 49 k-points): 21 s on 4 vCPUs (Intel Xeon).", "Together these used 11 vCPU-minutes."]}}